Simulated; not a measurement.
{"formula": "Y3WB7", "space_group": "Cmcm", "property": "Bader charges", "method": {"name": "r²SCAN, with Bader's analysis of the density", "program": "our DFT code", "known_error": "In our tests on over 100 crystals, our DFT code's and VASP's mean charges of an element differed by 0.01 e in the median, and by about 0.3 e at most, in perchlorates, where our DFT code's match a calculation with all the electrons."}, "notes": ["Sites are numbered by element in the order of the structure's list, and are given only where an element's atoms differ by 0.05 e or more.", "A Bader charge is not an oxidation state: in a salt it's usually smaller, and in an alloy it also counts how the atoms share the space.", "Our own script averages the atoms' charges, and gives any maximum of the density on a bond between two like atoms of a non-metal or metalloid to those atoms.", "Electrons between the atoms, as in an electride, count as an atom's unless the density has a maximum there.", "The values leave out spin–orbit coupling."], "structure": {"cell": {"a": 3.468, "b": 15.998, "c": 9.484}, "sites": [["Y", "4c", 0, 0.2436, 0.25], ["Y", "8f", 0, 0.1066, 0.5602], ["W", "4c", 0, 0.0536, 0.25], ["B", "4c", 0, 0.4563, 0.25], ["B", "8f", 0, 0.2724, 0.5338], ["B", "8f", 0, 0.3655, 0.6474], ["B", "8f", 0, 0.4802, 0.5924]], "relaxed_in": "r²SCAN", "starting_structure": "a measured one from the Crystallography Open Database"}, "values": {"mean_charges_e": {"Y": 1.64, "W": 0.85, "B": -0.82}, "charges_of_unlike_sites_e": {"B1": -1.14, "B2": -0.87, "B3": -0.74, "B4": -0.7}, "mean_basin_volumes_Å3": {"Y": 13.7, "W": 13.9, "B": 10.9}}, "ground_state": {"method": "r²SCAN", "program": "our DFT code", "energy_above_hull_meV_per_atom": 0, "magnetic_order": "none"}, "run_times": {"this_property": ["Our DFT code, r²SCAN single point with Bader charges (22 atoms, 432 k-points): 16 s on 16 vCPUs (AMD EPYC)."]}}